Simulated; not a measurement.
{"formula": "AuSb2F12", "space_group": "P-1", "property": "dielectric response", "method": {"name": "r²SCAN+rVV10 finite displacements for the vibrations and the Born charges, by forces and Berry phases, and HSE06 perturbation theory for the electronic permittivity, at 0 K, in its magnetic order", "program": "dft", "known_error": "In our tests of this method on magnetic insulators in which HSE06 gave a value, most of them with a U, the electronic permittivity was typically 5% from the measured one (12 crystals, whose mean errors reached 10%), and the static one typically 7% (15, many measured at room temperature, whose mean errors reached 21%), but no tested crystal was made of layers or chains or had a moment on a 4d or 5d metal."}, "notes": ["Perturbation theory here doesn't take r²SCAN with spin, so the electronic permittivity is HSE06's, on the same structure.", "The indices and the reflectance, at normal incidence, hold well below the gap and above the vibrations, and the polarisability is by Clausius and Mossotti's relation. A single permittivity is a mean over directions, and the single index and the reflectance follow from the mean electronic permittivity. The principal indices are listed lowest first, and the birefringence is their spread.", "Tensors have x along a and y in the plane of a and b, and a Born tensor is that of the atom at its site's listed position, with a row for each direction of the field. An element's sites are numbered in the structure's order.", "The listed frequencies are harmonic, at Γ and transverse, with each degenerate set given once. Stability away from Γ wasn't calculated.", "The values leave out spin–orbit coupling.", "The remaining notes are on the crystal's structure and ground state.", "Without a U, the gap in r²SCAN+rVV10 of a compound with moments on an open d shell can be several times too narrow.", "With spin–orbit coupling a gap in r²SCAN+rVV10 is usually too narrow, so it needn't be nearer the real one than the gap without.", "r²SCAN+rVV10 can choose the wrong magnetic order, or give one to a crystal that really has none."], "caution": "The crystal's structure or ground state is in some doubt; see the notes after the results.", "structure": {"cell": {"a": 5.035, "b": 5.234, "c": 8.485, "alpha": 78.66, "beta": 90.27, "gamma": 72.53}, "sites": [["Au", "1a", 0, 0, 0], ["Sb", "2i", 0.2452, 0.5387, 0.7251], ["F", "2i", 0.1247, 0.2431, 0.2741], ["F", "2i", 0.1559, 0.2852, 0.6258], ["F", "2i", 0.1864, 0.3148, 0.9331], ["F", "2i", 0.3222, 0.7634, 0.8718], ["F", "2i", 0.3296, 0.7577, 0.5455], ["F", "2i", 0.379, 0.6736, 0.225]], "relaxed_in": "r²SCAN+rVV10", "starting_structure": "a guess, made by putting other elements into another crystal's structure, and relaxing or resizing it with learned potentials"}, "values": {"static_permittivity": 4.65, "electronic_permittivity": 2.29, "ionic_permittivity": 2.35, "refractive_index": 1.51, "principal_refractive_indices": [1.47, 1.53, 1.544], "birefringence": 0.074, "reflectance_below_the_gap": 0.042, "electronic_polarisability_Å3_per_formula_unit": 15.0, "static_permittivity_tensor": [[4.26, 0.25, -0.39], [0.25, 4.88, 0.16], [-0.39, 0.16, 4.8]], "electronic_permittivity_tensor": [[2.27, 0.01, -0.09], [0.01, 2.38, 0.02], [-0.09, 0.02, 2.24]], "born_charges_e": [{"site": "Au", "mean": 2.35, "tensor": [[2.29, 0.18, -0.29], [-0.01, 2.86, 0.15], [-0.61, 0.02, 1.91]]}, {"site": "Sb", "mean": 4.29, "tensor": [[4.03, 0, -0.55], [0.29, 4.36, -0.03], [0.1, 0.21, 4.49]]}, {"site": "F1", "mean": -0.81, "tensor": [[-0.86, 0.13, 0.05], [0.19, -0.86, -0.1], [-0.03, -0.08, -0.71]]}, {"site": "F2", "mean": -0.81, "tensor": [[-0.73, -0.19, -0.05], [-0.18, -0.84, -0.09], [-0.14, -0.19, -0.85]]}, {"site": "F3", "mean": -1.04, "tensor": [[-0.98, -0.53, 0.57], [-0.55, -1.1, 0.63], [0.38, 0.39, -1.04]]}, {"site": "F4", "mean": -1.05, "tensor": [[-0.69, 0.13, 0.12], [0.02, -1.46, -0.75], [0.02, -0.6, -0.99]]}, {"site": "F5", "mean": -0.81, "tensor": [[-0.69, -0.03, 0.2], [-0.06, -0.69, 0.09], [0.2, 0.13, -1.06]]}, {"site": "F6", "mean": -0.95, "tensor": [[-1.23, 0.41, -0.2], [0.28, -0.83, 0.17], [-0.22, 0.12, -0.79]]}], "infrared_active_frequencies_cm-1": [65, 85, 91, 106, 141, 150, 178, 198, 222, 238, 241, 253, 271, 343, 369, 461, 519, 616, 666, 672, 690], "permittivity_that_each_adds": [0.18, 0.13, 0.14, 0.02, 0.07, 0.14, 0.07, 0.1, 0.02, 0.39, 0.26, 0.22, 0.02, 0.06, 0.07, 0.16, 0.1, 0.03, 0.06, 0.06, 0.05], "other_optical_frequencies_cm-1": [65, 70, 86, 101, 112, 156, 174, 186, 208, 245, 262, 270, 288, 321, 349, 427, 523, 628, 668, 672, 699], "highest_polar_longitudinal_frequency_cm-1": 720}, "ground_state": {"method": "r²SCAN+rVV10", "program": "dft", "energy_above_hull_meV_per_atom": 0, "magnetic_order": "antiferromagnetic"}, "notes_on_the_results": {"notes": ["Of the 2.35 that the ions add to the mean permittivity, 0.39 comes from the vibration at 238 cm⁻¹ (kinetic energy 71% F and 28% Sb), 0.26 from that at 241 cm⁻¹ (72% F and 27% Sb) and 0.22 from that at 253 cm⁻¹ (82% F and 16% Sb). The lowest vibration that adds 0.1 or more is at 65 cm⁻¹ (64% F and 30% Au), and adds 0.18. The polar vibrations' mean frequency, weighted by what each adds and taken over inverse squares, is 145 cm⁻¹.", "The lowest optical vibration's kinetic energy is 54% F and 46% Sb, and the highest one's 84% F and 16% Sb.", "The structure's symmetry forbids piezoelectricity.", "For comparison, the crystal was relaxed again and calculated wholly in PBEsol, with a U of 2.5 eV on Au, without dispersion forces. Its volume there is 17.5% larger. Its gap on the k-mesh is then 1.66 eV. That gives a mean electronic permittivity of 2.34 and a static one of 4.37, with the lowest vibration at 39 cm⁻¹. That relaxation, and any run in PBEsol with phonons or Berry phases, count in this record's times, but not in its values.", "The remaining notes are on the crystal's structure and ground state.", "The ground state's band edges weren't searched for again with spin–orbit coupling, so its gap with that may be too wide."]}, "run_times": {"this_property": ["r²SCAN+rVV10 finite-difference Γ-point phonons with their ground state (30 atoms, 45 k-points, spin-polarised): 28 min on 16 vCPUs (AMD EPYC).", "r²SCAN+rVV10 single point with Berry-phase polarisation, 46 runs (30 atoms, 80 k-points, spin-polarised): 25 to 95 s each on 16 vCPUs, summing to 39 min.", "HSE06 single point (30 atoms, 12 k-points, spin-polarised): 62 s on 16 vCPUs (AMD EPYC).", "HSE06 DFPT permittivity and Born charges with their ground state (30 atoms, 12 k-points, further k-points of its own for the field's response, spin-polarised): 7.4 min on 32 vCPUs (Intel Xeon).", "PBEsol+U single point, 2 runs (30 atoms, 36 k-points, spin-polarised): 12 to 16 s each on 16 vCPUs (AMD EPYC).", "PBEsol+U search for the lowest filling of the orbitals (30 atoms, 8 k-points, spin-polarised, light settings): 23 s on 4 vCPUs (AMD EPYC).", "PBEsol+U relaxation, 3 runs (30 atoms, spin-polarised): from 14 s (24 k-points, 2 steps) to 46 s (36 k-points, 12 steps) on 16 vCPUs (AMD EPYC), summing to 94 s.", "PBEsol+U single point with band energies, 2 runs (30 atoms, 96 k-points, spin-polarised): 44 s (bands at 65 k-points) and 58 s (bands at 93 k-points) on 16 vCPUs (AMD EPYC).", "PBEsol+U DFPT Γ-point phonons, permittivity and Born charges with their ground state (30 atoms, 36 k-points, further k-points of its own for the field's response, spin-polarised): 3.7 min on 16 vCPUs (AMD EPYC).", "Together these used 24 vCPU-hours."]}}